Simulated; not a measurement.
{"formula": "SiB3", "space_group": "Imma", "property": "doping limits", "method": {"name": "r²SCAN supercells of the charged native defects, at one k-point, corrected for their size, and set against HSE06's band edges", "program": "VASP 6.6.1, with our DFT code for the band edges and the permittivity, and pydefect 0.10.1 for the correction", "known_error": "Where two crystals' limits differed by 0.75 eV or more, the one with the lower value had reached the higher measured carrier density in 26 of 26 p-type pairs, mostly against three oxides, and 36 of 47 n-type ones, and in wide gaps the limits can be too hopeful by 0.7 eV or more."}, "notes": ["A limit is the Fermi level at which the first of these native defects costs nothing, and says nothing of whether a dopant dissolves or is shallow.", "The remaining notes are on the crystal's structure and ground state.", "The gap in r²SCAN is typically 20 to 30% too narrow, by our tests."], "values": {"host_band_gap_eV": 2.18, "p_type_limit_above_valence_band_eV": -0.18, "n_type_limit_below_conduction_band_eV": -0.41, "growth_for_these_limits": "the best for each doping"}, "structure": {"cell": {"a": 8.363, "b": 12.555, "c": 6.205}, "sites": [["Si", "8h", 0, 0.1545, 0.0025], ["Si", "8i", 0.2315, 0.25, 0.5637], ["B", "8h", 0, 0.0691, 0.7286], ["B", "8h", 0, 0.0744, 0.2764], ["B", "16j", 0.1107, 0.1126, 0.5027], ["B", "16j", 0.1749, 0.0016, 0.3447]], "relaxed_in": "r²SCAN", "starting_structure": "a calculated one from the Materials Project"}, "ground_state": {"method": "r²SCAN", "program": "our DFT code", "energy_above_hull_meV_per_atom": 0, "magnetic_order": "none"}, "notes_on_the_results": {"notes": ["The limits are from vacancies of Si and B; interstitial Si and B; the antisites Si on B and B on Si. Of the sites of B, only three were calculated. Net charges are in brackets, with any spin. The elements' usual charges are no guide here, so each is taken with its electrons paired at growing charges of both signs, up to one that is too great for it, and beyond 4 only as far as its ions' full charges lead. Unpaired electrons are tried where one of those states has a level for them. A listed state needn't be the defect's stable one anywhere in the gap, and at a high charge may include carriers that the host traps beside it. A defect that rebuilds its bonds in a way that wasn't calculated may cost less, which would make a limit too hopeful. The supercell has 128 atoms, and its images lie 10.4 Å apart. There, at one mean-value k-point, away from Γ, VASP relaxed 130 defect structures with PBEsol, and then, with r²SCAN, each defect's best at each charge that it held. A relaxation stops, often at its first step in the second functional, once it is predicted to gain under 4 meV more in the first or 8 meV in the second, and that gain is counted. One that runs out of steps may have up to 50 meV left. The size correction (after Kumagai and Oba) uses a static permittivity of 8.9 to 15.3 by axis.", "Aligned by the mean electrostatic potential, HSE06's valence-band top lies 0.53 eV below r²SCAN's, and its conduction-band bottom 0.11 eV above r²SCAN's, whose gap is 1.54 eV with the supercell's settings. The chemical potentials are bounded by the crystal's competing phases, calculated in our DFT code with r²SCAN at 0 K. Any lower form of its own formula is ignored.", "p-type limit: −0.18 eV, counted from the valence-band top into the gap, and so inside the band. Only with the Fermi level there would interstitial Si (4+) cost nothing. By HSE06's edges that is too near the edge to tell whether p-type doping is hindered. This is in the growth that favours p-type doping most, with chemical potentials, counted from the elements at 0 K, of −0.17 eV for Si and 0.00 eV for B, in equilibrium with elemental B.", "In that growth, with the Fermi level at the valence-band top, the formation energies, in the order in which the donors would pin it, are 0.71 eV for interstitial Si (4+), 0.19 eV for Si on B (+), 0.61 eV for interstitial B (3+), 0.75 eV for interstitial Si (3+, spin 1/2), 1.23 eV for interstitial B (2+, spin 1/2), 1.30 eV for interstitial Si (2+), 2.21 eV for Si on B (3+), 2.09 eV for the Si vacancy (2+), 3.78 eV for the B vacancy (3+), 2.79 eV for the B vacancy (2+, spin 1/2), 2.36 eV for interstitial B (+), 2.76 eV for interstitial Si (+, spin 1/2), 2.88 eV for the Si vacancy (+, spin 1/2) and 3.22 eV for the B vacancy (+). Where a defect costs more at a greater charge, by these energies it never takes that charge with the Fermi level in the gap. Interstitial Si (4+) has 6 B at 2.06 to 2.34 Å and 2 Si at 2.40 Å.", "n-type limit: −0.41 eV, counted from the conduction-band bottom into the gap, and so inside the band. Only with the Fermi level there would B on Si (−) cost nothing. This is in the growth that favours n-type doping most, with chemical potentials, counted from the elements at 0 K, of 0.00 eV for Si and −0.06 eV for B, in equilibrium with elemental Si.", "In that growth, with the Fermi level at the conduction-band bottom, the formation energies, in the order in which the acceptors would pin it, are 0.41 eV for B on Si (−), 3.22 eV for the B vacancy (3−), 2.61 eV for the Si vacancy (2−), 3.02 eV for the B vacancy (2−, spin 1/2), 4.64 eV for interstitial B (3−), 1.91 eV for the B vacancy (−), 4.13 eV for interstitial B (2−, spin 1/2), 2.32 eV for Si on B (−), 2.37 eV for the Si vacancy (−, spin 1/2), 6.17 eV for interstitial Si (2−) and 3.82 eV for interstitial B (−, spin 1). Where a defect costs more at a greater charge, by these energies it never takes that charge with the Fermi level in the gap. B on Si (−) has 2 B at 1.89 Å and 1 Si at 2.10 Å, where Si had 2 B at 2.03 Å and 1 Si at 2.33 Å.", "The Si vacancy (4+), the Si vacancy (3+), Si on B (2+) and B on Si (+) are left out, since each doesn't hold that charge here, and takes electrons from the valence band or from distant atoms. The Si vacancy (4−), the Si vacancy (3−), interstitial Si (4−), interstitial Si (−), interstitial Si (3−), Si on B (3−), Si on B (2−), B on Si (3−) and B on Si (2−) are left out, since each doesn't hold that charge here, and gives electrons to the conduction band or to distant atoms. Whether a defect holds a charge was tested only in PBEsol or r²SCAN, so a state that is left out might be held with the Fermi level between r²SCAN's band edge and HSE06's. Both limits lie beyond r²SCAN's own band edges, so such a state could pin the Fermi level sooner. A hole or an electron in a wide orbital that is made of a band's own states is taken to move with that band's edge from r²SCAN to HSE06. The formation energies above include that change, which is 1.06 eV for the B vacancy (3+), 0.11 eV for interstitial Si (+, spin 1/2), 0.43 eV for interstitial Si (2−), 0.11 eV for interstitial B (−, spin 1), 0.21 eV for interstitial B (3−), 0.21 eV for interstitial B (2−, spin 1/2) and 0.21 eV for Si on B (−)."]}, "run_times": {"this_property": ["Our DFT code, r²SCAN single point (32 atoms, 32 k-points): 9 s on 4 vCPUs (AMD EPYC).", "Our DFT code, HSE06 single point with band energies (32 atoms, 36 k-points, bands at 2 k-points): 71 s on 16 vCPUs (AMD EPYC).", "Our DFT code, r²SCAN single point with band energies (32 atoms, 75 k-points, bands at 4 k-points): 5 s on 16 vCPUs (AMD EPYC).", "Our DFT code, r²SCAN DFPT Γ-point phonons, permittivity and Born charges with their ground state (32 atoms, 72 k-points, further k-points of its own for the field's response): 85 s on 16 vCPUs (AMD EPYC).", "pydefect, finite-size charge corrections, 157 runs: 2 to 4 s each on 4 vCPUs, summing to 6.2 min.", "Its runs, timed or not, include those on the perfect crystal, and any on an element, but not those behind its hull of competing phases."]}}